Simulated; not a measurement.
{"formula": "KSrCrF6", "space_group": "P-31c", "property": "relaxed structure and formation energy", "method": {"name": "r²SCAN+U (U = 1 eV on Cr)", "program": "dft", "known_error": "On oxides and halides with a U in our tests, it missed measured formation enthalpies by 0.03 eV per atom and volumes by 1% on average. Its competing phases and elements may have used any of our builds. Put on one zero, their energies agreed within 0.13 meV per atom in nine of ten, but about one magnetic run in fifty ended in another state."}, "notes": ["A learned potential took the relaxation's first steps, and DFT finished it. No distortion of lower symmetry was looked for, except any that an order of spins or orbitals brings, so the crystal may be unstable against one.", "The hull is built from a list of measured and predicted phases of these elements, in the same method. Most of those were relaxed by a learned potential and then loosely by DFT, which in a few left the potential's cell as it was.", "The energies of the metals with a U, and of O₂, F₂ and Cl₂, each have a shift that is fitted to measured formation enthalpies.", "In our tests on fluorides of Cr and Co, the method favoured the metal's higher valence by about 0.2 eV per metal atom, which bears on the energy above the hull.", "The formation energy is relative to bcc K, fcc Sr (ferromagnetic in r²SCAN, unlike the real metal; the moments lower that metal by about 8 meV per Sr atom), Cr's fitted energy and F₂'s fitted energy.", "Our list of phases has no other structure of this formula, so none was compared.", "In our tests on five chlorides and bromides, the gap in r²SCAN with a U was up to 1.5 eV too narrow. We have tested no fluoride, whose gap may be several eV too narrow.", "r²SCAN+U can choose the wrong magnetic order, or give one to a crystal that really has none."], "caution": "Some of these results are doubtful; see the notes after them.", "values": {"formation_energy_eV_per_atom": -3.442, "energy_above_hull_meV_per_atom": 58, "band_gap_eV": 4.26, "gap_is_direct": true, "least_direct_gap_eV": 4.26, "density_g_per_cm3": 3.19, "volume_Å3_per_atom": 16.92, "magnetic_order": "ferromagnetic", "kind_of_order_is_decided_in_this_method": false, "net_moment_μB_per_formula_unit": 3.0, "dimensions_of_bonding": 3, "is_polar": false, "nearest_neighbours_Å": {"Cr–F": 1.92, "Sr–F": 2.43, "K–F": 2.64}, "neighbours": {"K": "6 F at 2.64 Å [KF₆ octahedron, angles 86 to 94°]", "Sr": "6 F at 2.43 Å", "Cr": "6 F at 1.92 Å [CrF₆ octahedron]", "F": "1 Cr at 1.92 Å, 1 Sr at 2.43 Å and 1 K at 2.64 Å"}, "shortest_distances_of_other_pairs_Å": {"Sr–Cr": 3.44}, "lowest_mixture_of_other_formulas": [{"formula": "KSrCr2F9", "space_group": "Pnma", "share_of_atoms": 0.481, "formation_energy_eV_per_atom": -3.376, "structure_is_by_analogy": true}, {"formula": "K2CrF5", "space_group": "Pnma", "share_of_atoms": 0.296, "formation_energy_eV_per_atom": -3.136, "structure_is_by_analogy": true}, {"formula": "SrF2", "space_group": "Fm-3m", "share_of_atoms": 0.222, "formation_energy_eV_per_atom": -4.254, "structure_is_from": "the Materials Project"}], "energy_above_that_mixture_meV_per_atom": 58}, "structure": {"cell": {"a": 5.965, "c": 9.884}, "sites": [["K", "2b", 0, 0, 0], ["Sr", "2c", "1/3", "2/3", 0.25], ["Cr", "2d", "2/3", "1/3", 0.25], ["F", "12i", 0.0621, 0.402, 0.6423]], "relaxed_in": "r²SCAN+U (U = 1 eV on Cr)", "before_relaxation": {"source": "a calculated one from the Alexandria database", "space_group": "P-31c", "cell": {"a": 6.048, "c": 10.056}, "sites": [["K", "2b", 0, 0, 0], ["Sr", "2c", "1/3", "2/3", 0.25], ["Cr", "2d", "2/3", "1/3", 0.25], ["F", "12i", 0.0593, 0.4005, 0.6428]]}}, "notes_on_the_results": {"notes": ["The lowest orders that were compared lie within 1 meV per magnetic atom of each other, so in this method the crystal would order only below about 10 K, if at all, unless other pairs of spins couple more strongly.", "Through its 6 F, Sr shares edges with 3 Cr. Through its 6 F, Cr shares edges with 3 Sr. That count leaves out K.", "The magnetic order is undecided, since the lowest states are too close to rank with confidence.", "The gap depends on the order: in r²SCAN+U and on the same k-points, another state, with opposed spins and no net moment, has a gap that is 0.07 eV wider.", "Occupations of the d shells' natural orbitals, out of 1 for each spin, with U = 1 eV on Cr: Cr, majority 0.97 × 3, 0.24 × 2 and minority 0.20 × 2, 0.09 × 2, 0.08.", "The band gap is direct, at a point near k = (0.62, −0.29, 0.27). Both edges of the gap belong to the majority spin. The valence bands are as high at a point near k = (0.52, −0.24, 0.27), to within 0.01 eV. Here k is in the reciprocal axes of the conventional cell."]}, "run_times": {"relaxation_and_ground_state": ["The learned potential PET-OMat, first guess at the structure, which DFT may not use (18 atoms): 8 s on 4 vCPUs (Intel Xeon).", "r²SCAN+U single point, 4 runs (18 atoms): from 7 s (32 k-points, light settings) to 20 s (32 k-points, spin-polarised, light settings) on 4 vCPUs (Intel Xeon), summing to 57 s.", "r²SCAN+U single point, 6 runs (spin-polarised): from 6 s to 15 s (both of those: 36 atoms, 16 k-points, light settings) on 16 vCPUs, summing to 64 s.", "r²SCAN+U relaxation (18 atoms, 48 k-points, spin-polarised, 6 steps): 12 s on 16 vCPUs (Intel Xeon).", "r²SCAN+U single point with band energies, 3 runs (18 atoms, 196 k-points, spin-polarised): from 6 s (bands at 12 k-points) to 21 s (bands at 28 k-points) on 16 vCPUs, summing to 47 s.", "Together these used 37 vCPU-minutes."]}}